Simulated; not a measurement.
{"formula": "Sc4PbC2S", "space_group": "P-6m2", "property": "orbital make-up of the electronic states", "method": {"name": "r²SCAN, with Löwdin's projections of the states", "program": "our DFT code", "known_error": "In our tests on 61 crystals, our DFT code and VASP agreed within 0.05 eV on a centre and 1 point on a share nine times in ten, but another choice of orbitals often changes a share by 10 to 60% of itself, and typically moves a centre by 0.1 eV, or by 0.3 for an early metal's d and 0.7 for a metal's p."}, "notes": ["Our DFT code projects the states on free atoms' orbitals, made orthogonal by Löwdin's method, and our own script averages over energy, so counts and shares are approximate.", "A shell's centre is the mean energy of the middle 80% of its filled states, over all its element's atoms, and its marks are the means around their 10% and 90% points. Its count includes its share of the bonds, so a formally empty shell has one too.", "Energies are from the Fermi level, and states are counted down to −17 eV. A shell may have gaps between its marks, so its centre is a mean and needn't be a level. Weight in a distant band can pull a mark far out, and the centre too.", "Densities of states are of both spins, and are converged to about 5%, except beside narrow peaks and in dips. Those at the Fermi level are averaged over about 0.1 eV, so beside a steep edge they take in its tail.", "The rest of the states lies in shells that aren't named, such as most elements' outer s, or in no orbital, as between the atoms. Most metals' empty p shells aren't projected on, so their neighbours' counts and shares take in part of that weight.", "The d shell of Sc is wide enough to take in part of the neighbours' states, so its weight in the filled states and at the Fermi level can be too high.", "These states are calculated without spin–orbit coupling, which would split Pb 6p."], "values": {"filled_shells": {"Sc 3d": {"electrons_per_atom": 1.7, "centre_eV": -2.74, "lower_mark_eV": null, "upper_mark_eV": -1.1}, "Pb 6s": {"electrons_per_atom": 1.7, "centre_eV": -8.57, "lower_mark_eV": -10.5, "upper_mark_eV": -5.0}, "Pb 6p": {"electrons_per_atom": 2.8, "centre_eV": -2.18, "lower_mark_eV": -6.1, "upper_mark_eV": -0.9}, "C 2p": {"electrons_per_atom": 3.5, "centre_eV": -2.15, "lower_mark_eV": -3.4, "upper_mark_eV": -1.4}, "S 3p": {"electrons_per_atom": 4.8, "centre_eV": -4.25, "lower_mark_eV": -5.6, "upper_mark_eV": -2.5}}, "states_at_the_fermi_level_per_eV_per_atom": 0.19, "mean_states_per_eV_per_atom_in_ranges_from_the_fermi_level": {"−1.5 to 0 eV": 0.31, "−0.3 to 0 eV": 0.15, "0 to 0.3 eV": 0.32, "0 to 1.5 eV": 0.37}, "shares_at_the_fermi_level_percent": {"Sc 3d": 72, "Pb 6p": 19, "C 2p": 2, "Pb 6s": 2, "S 3p": 1, "the rest": 4}, "states_at_the_fermi_level_per_eV_per_atom_of_its_element": {"Sc 3d": 0.27, "Pb 6s": 0.026, "Pb 6p": 0.29, "C 2p": 0.017, "S 3p": 0.018}}, "structure": {"cell": {"a": 3.427, "c": 13.439}, "sites": [["Sc", "2g", 0, 0, 0.3695], ["Sc", "2h", "1/3", "2/3", 0.1896], ["Pb", "1a", 0, 0, 0], ["C", "2i", "2/3", "1/3", 0.2766], ["S", "1d", "1/3", "2/3", 0.5]], "relaxed_in": "r²SCAN", "starting_structure": "a calculated one from the Open Quantum Materials Database"}, "ground_state": {"method": "r²SCAN", "program": "our DFT code", "energy_above_hull_meV_per_atom": 0, "magnetic_order": "none"}, "notes_on_the_results": {"notes": ["Part of Sc 3d lies far down, among the s bands, which pull its lower mark down to −8.2 eV, so that isn't given as a value.", "Within 1.5 eV of the Fermi level the density of states, per eV and atom and averaged over about 0.1 eV, is highest (0.94) at −1.20 eV. It stays above half of that from −2.48 to −1.02 eV, which reaches beyond those 1.5 eV. Within 1.5 eV of the Fermi level it is lowest (0.063) at −0.55 eV."]}, "run_times": {"this_property": ["Our DFT code, r²SCAN single point with density of states (8 atoms, 432 k-points, 2,420-point k-mesh for the density of states): 72 s on 4 vCPUs (Intel Xeon)."]}}